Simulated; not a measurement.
{"formula": "CaV2O2F8", "space_group": "C2/m", "property": "point defect", "of": {"defect": "O vacancy"}, "method": {"name": "r²SCAN+rVV10 supercell at one k-point, searched from several starting structures in PBEsol, corrected for its size, and set against HSE06's band edges", "program": "VASP 6.6.1, with our DFT code for the band edges and the permittivity, and pydefect 0.10.1 for the correction", "known_error": "Seven anion vacancies' levels were 0.6 eV from measured ones on average; formation energies were 0.5 eV off for Schottky and Frenkel pairs, nearly all in halides, and a like calculation of neutral oxygen vacancies was 0.8 eV off."}, "notes": ["Charges from +2 to 0 were calculated, in a supercell of 65 atoms whose images lie 10.1 Å apart. There, at one mean-value k-point, away from Γ, VASP relaxed four defect structures with PBEsol, and then, with r²SCAN+rVV10, the best at each charge that the defect held. A relaxation stops, often at its first step in the second functional, once it is predicted to gain under 4 meV more in the first or 8 meV in the second, and that gain is counted. One that runs out of steps may have up to 50 meV left. The size correction (after Kumagai and Oba) uses a static permittivity of 4.3 to 7.4 by axis.", "Only the nearest neighbours are listed, so longer bonds may be left out.", "The remaining notes are on the crystal's structure and ground state.", "In our tests on thirteen oxides of pentavalent V, the gap in r²SCAN was from 13% narrower than the measured one to 30% wider, and more often wider."], "caution": "Some of these results are doubtful; see the notes after them.", "values": {"stable_charges": null, "transition_levels": null, "formation_energy_with_fermi_level_at_valence_band_top_eV": null, "formation_energy_with_fermi_level_in_mid_gap_eV": null}, "structure": {"cell": {"a": 7.203, "b": 7.286, "c": 7.346, "beta": 114.72}, "sites": [["Ca", "2a", 0, 0, 0], ["V", "4i", 0.3471, 0, 0.7496], ["O", "4i", 0.3286, 0, 0.5317], ["F", "4i", 0.0877, 0, 0.7233], ["F", "4i", 0.3722, 0, 0.0897], ["F", "8j", 0.1428, 0.2565, 0.1939]], "relaxed_in": "r²SCAN+rVV10", "starting_structure": "a guess, made by putting other elements into another crystal's structure, and relaxing or resizing it with learned potentials"}, "ground_state": {"method": "r²SCAN+rVV10", "program": "our DFT code", "energy_above_hull_meV_per_atom": 0, "magnetic_order": "none"}, "notes_on_the_results": {"notes": ["The band edges are HSE06's, by our DFT code, 5.2 eV apart. Aligned by the mean electrostatic potential, HSE06's valence-band top lies 0.89 eV below r²SCAN+rVV10's, and its conduction-band bottom 0.76 eV above r²SCAN+rVV10's, whose gap is 3.59 eV with the supercell's settings. Unless it is said below, a deep level stays put while those edges move, so its depth changes by that edge's shift.", "The defect's levels aren't settled, since at a charge of +2 the whole cell rearranged. Started from the same rearrangement, the perfect supercell gains nothing that matters in PBEsol, so the rearrangement is the defect's own, and reaches too far for this cell.", "The study goes on without counting those runs of the defect, so none of the numbers below is settled. That leaves no calculated state at a charge of +2, though one there may be stable. It may lie far lower, so any formation energy below may be far too high, and any charge beyond those that were calculated is a guess. As the Fermi level rises through the gap, the defect's charge goes from +1 to 0. (+1/0) lies 5.04 eV above the valence-band top and 0.21 eV below the conduction-band bottom.", "At a charge of +1, with one unpaired electron and 92% of the atoms' spin on one V, one F atom nearby moves 2.0 Å, and then has 1 V at 1.72 Å, while one other F atom moves 1.6 Å towards the site. At a charge of 0, its nearest V (at first 1.55 Å away) moves about 0.15 Å inwards.", "Formation energy, not settled: 0.66 eV with the Fermi level in mid-gap (−1.96 eV at the valence-band top and 3.08 eV at the conduction-band bottom), under the conditions of growth that favour the defect most, with a chemical potential, counted from the element at 0 K, of −1.33 eV for O, in equilibrium with solid Ca₂VF₈ (structure by analogy), solid V₂OF₅ from the Materials Project and solid VF₄. Under the conditions that favour it least, it costs 0.23 eV more. Where the energy is below zero, the defect would form until it had moved the Fermi level.", "At a charge of 0 the defect can capture a hole from the valence-band top, which frees 5.04 eV. Its luminescence isn't settled, since its levels aren't, so these numbers are only for information. The atoms then rearrange, by 11.6 amu^½ Å in mass-weighted distance, and give 1.52 eV to phonons, so the emission peaks at 3.52 eV. Of that relaxation, 0.49 eV is the correction for the cell's size, mostly for the ions' polarisation beyond it. The motion and its forces are only those within the cell. An atom moves by 1.5 Å or more, so that distance is too long if a like site lies nearer. By the forces that set off that motion, the phonons' mean energy is 28 meV, and so the Huang–Rhys factor is 54. That makes the band 0.49 eV wide at half its height in the cold, and 0.69 eV at 300 K. The two states' parabolas cross 2.0 eV up, which is the classical barrier to capture without light. Any error in HSE06's gap passes into these energies.", "At a charge of +2 at least one starting structure didn't settle, or rearranged the whole cell, and is left out. No run was made at a negative charge, since the search stops where PBEsol shows no level of the defect's own for more electrons, so such a state isn't ruled out. (+1/0) lies inside r²SCAN+rVV10's own conduction band, and is in the gap only if it really stays put while that edge moves to HSE06's.", "These further numbers aren't settled. A state at a charge of +2 isn't counted, since the whole cell rearranged. If it is counted, then by r²SCAN+rVV10's own states, at +2, +1 and 0, (+2/+1) lies 2.36 eV above the valence-band top."]}, "run_times": {"this_property": ["Our DFT code, r²SCAN single point, 2 runs (13 atoms): 9 s (75 k-points) and 18 s (243 k-points) on 4 vCPUs (AMD EPYC).", "Our DFT code, r²SCAN single point with band energies (13 atoms, 75 k-points, bands at 109 k-points): 9 s on 16 vCPUs (AMD EPYC).", "Our DFT code, r²SCAN single point with band energies (13 atoms, 75 k-points, bands at 53 k-points): 15 s on 4 vCPUs (AMD EPYC).", "Our DFT code, HSE06 single point with band energies (13 atoms, 45 k-points, bands at 3 k-points): 40 s on 16 vCPUs (AMD EPYC).", "Our DFT code, r²SCAN single point with band energies (13 atoms, 147 k-points, bands at 4 k-points): 17 s on 4 vCPUs (AMD EPYC).", "Our DFT code, r²SCAN DFPT Γ-point phonons, permittivity and Born charges with their ground state (13 atoms, 75 k-points, further k-points of its own for the field's response): 27 s on 16 vCPUs (AMD EPYC).", "pydefect, finite-size charge corrections, 7 runs: 2 to 4 s each on 4 vCPUs (AMD EPYC), summing to 18 s.", "Its runs, timed or not, include those on the perfect crystal, and any on an element, but not those behind its hull of competing phases."]}}